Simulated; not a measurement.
{"material": "amorphous SiO₂/largely crystalline HfO₂ with an oxide layer of 75% P and 25% La", "family": "dipole layers between amorphous silica and largely crystalline hafnia", "design": {"dopant": "La", "codopant": "P", "share": 75}, "added_cations_1e14_per_cm2": {"La": 1.81, "P": 5.44}, "method": "Learned potentials made this structure. NEP89 quenched the two films, and PET-MAD relaxed them, and then, with every mass set to 25 u, melted the middle of the stack at 5000 K, held it at 3200 K for 4.5 ps, cooled it to 1400 K in 9 ps and then to 100 K, and relaxed it. r²SCAN at 500 eV (PAW, Γ point, dipole correction) then relaxed it for up to 12 steps, towards 0.12 eV/Å. Atoms tagged 0 stayed where the potentials put them, and those tagged 2 moved as one body. The undoped stacks' and crystalline oxides' values were calculated beforehand in the DFT code, with the same PAW files. A threshold shift is the vacuum step of a blank, which is the same stack with a layer of HfO₂, less this stack's. In trials with P alone, no chain of bonds joined the silica to the hafnia in 3 of 16 cells. The shift of such a cell is that of two separate faces with the oxide between them, and not of a bonded gate stack.", "check_against_measurements": "This method missed its check: for six elements, differences between mean shifts were 0.32 V off, where 0.25 was allowed and predicting no change gives 0.44. That supports a large change's direction, and not its size. The other quantities are unchecked. No measured shift was compared for P.", "limits": "There is no silicon channel, gate metal or fixed charge, and the layer was put at the interface by hand. The potentials have no explicit long-range electrostatics. PET-MAD's energies favour large dipoles more than r²SCAN's do, so it probably exaggerates differences between layers. The slab's free faces can set its gap. The melt's height is fixed by an assumed volume for each oxide, which the added thickness mostly repeats.", "note": "This is one small glass. Its step scatters from glass to glass by 0.6 to 1.2 V, depending on the layer, so only the mean of many is a prediction. A state's shares are as the DFT code divides it among the atoms, and another division would give other shares.", "zero_of_the_shifts": "The blank only adds HfO₂ to HfO₂, which should shift nothing, yet its vacuum step lies 0.26 ± 0.05 V from that of the stack with no layer, for an unknown cause. So the zero of these shifts is unsure by about that much, and those from the blank were mostly more negative than the measured ones.", "threshold_shift_of_all_cells_V": {"mean": -0.51, "standard_error": 0.103, "cells": 127, "mean_from_the_stack_with_no_layer": -0.246}, "r2SCAN": {"vacuum_step_hafnia_less_silica_eV": 0.206, "slab_gap_eV": 3.615, "highest_filled_state_shares": {"Si": 0.0, "O": 0.95, "Hf": 0.04, "La": 0.0, "P": 0.01}, "lowest_empty_state_shares": {"Si": 0.32, "O": 0.68, "Hf": 0.0, "La": 0.01, "P": 0.0}, "threshold_shift_V": -1.734, "largest_force_left_eV_per_angstrom": 0.444, "dopants": {"La": {"effective_coordination_number": 5.26, "oxygen_bond_angstrom": 2.438, "share_of_its_oxygens_on_Si": 0.0, "share_of_its_oxygens_on_Hf": 0.36}, "P": {"effective_coordination_number": 3.91, "oxygen_bond_angstrom": 1.537, "share_of_its_oxygens_on_Si": 0.09, "share_of_its_oxygens_on_Hf": 0.5}}, "Si_O_Si_bridges": 47, "oxygens_on_one_Si": 2, "O_O_bonds": 0}, "structure_from_the_learned_potentials": {"cell_angstrom": [10.5, 10.5, 30.0], "elements": "Si O O O O O O O O O Si O Si O O Si Si Si O O O O Si O O O O O Si O O Si O O O Si Si O O O O O O O O Si O Si O O Si Si Si O Si Si Si Si O O Si O O Si O O O Si O O Si O O O Hf Hf Hf O O Hf Hf O O O O Hf O O O Hf O O Hf O O O Hf O O Hf Hf Hf O Hf O O O O Hf O Hf O O O Hf Hf O O O O Hf O Hf O Hf O O O O Hf O O O O O O O Hf O O O O Hf Hf O O O O O O La O P O P O P P O P O O O O P O La O O O", "tags": "10111111100010110000100100100100111111000100100010111111100011001100011121121111111122221112121212122121122122222111212221212212122211211121122211111111111111111111111111", "positions_angstrom": [[6.832, 4.346, 11.587], [1.604, 3.578, 8.547], [8.806, 1.59, 9.735], [0.563, 2.832, 10.793], [7.749, 5.618, 11.996], [8.18, 9.586, 9.619], [7.303, 0.409, 11.677], [6.086, 4.62, 10.151], [5.674, 9.215, 10.411], [5.848, 6.997, 8.91], [1.526, 3.075, 7.014], [8.261, 9.441, 5.283], [8.391, 1.578, 11.317], [1.726, 1.472, 6.949], [9.986, 6.721, 11.753], [0.737, 7.722, 11.626], [8.939, 3.014, 5.929], [4.393, 4.19, 6.956], [9.164, 0.213, 7.406], [5.529, 4.785, 5.898], [4.359, 0.853, 10.631], [5.599, 0.946, 6.112], [9.341, 0.075, 5.789], [0.422, 8.963, 12.649], [7.541, 5.536, 7.468], [2.897, 3.779, 6.351], [4.156, 2.337, 12.936], [0.413, 10.182, 5.527], [8.28, 0.438, 8.727], [2.13, 7.137, 12.187], [4.138, 5.215, 8.189], [7.196, 8.347, 5.915], [1.73, 5.166, 10.699], [7.736, 8.214, 11.754], [0.819, 0.316, 9.932], [0.656, 1.276, 11.241], [1.511, 9.449, 9.39], [5.828, 4.315, 12.834], [1.435, 9.415, 7.767], [3.192, 10.084, 5.878], [8.231, 4.339, 5.226], [9.769, 1.121, 12.067], [5.116, 2.912, 7.652], [6.744, 0.899, 8.442], [8.394, 6.708, 9.649], [7.1, 5.345, 5.908], [7.702, 2.66, 6.953], [7.386, 6.855, 8.411], [3.016, 9.25, 9.96], [7.171, 6.848, 5.228], [1.746, 3.671, 10.118], [5.025, 5.705, 9.482], [3.456, 1.788, 11.583], [7.742, 3.016, 11.626], [4.432, 9.998, 9.733], [8.471, 6.847, 11.249], [7.186, 9.484, 10.905], [1.708, 10.411, 6.51], [7.702, 8.119, 7.445], [9.097, 1.572, 5.138], [4.438, 3.846, 13.475], [3.293, 4.88, 12.94], [4.488, 10.1, 8.108], [6.295, 1.896, 7.25], [0.722, 8.223, 10.093], [2.056, 1.094, 12.051], [5.653, 8.899, 5.933], [4.717, 10.113, 6.498], [10.487, 3.394, 6.44], [3.169, 3.061, 10.608], [2.867, 5.802, 11.672], [4.122, 6.179, 10.729], [4.671, 5.982, 24.862], [1.753, 5.989, 20.98], [5.536, 5.952, 19.07], [6.11, 9.485, 23.336], [10.289, 2.495, 19.28], [6.056, 0.72, 19.256], [1.212, 8.113, 19.015], [7.67, 0.777, 20.646], [2.353, 7.903, 20.612], [1.31, 3.921, 19.093], [10.001, 6.094, 17.108], [6.304, 5.956, 21.115], [2.229, 5.984, 24.811], [0.859, 2.484, 23.33], [9.922, 9.483, 24.862], [4.995, 0.734, 23.044], [6.598, 4.162, 19.199], [5.248, 2.66, 19.392], [8.884, 9.43, 20.653], [10.244, 7.734, 23.048], [5.255, 9.275, 19.412], [4.996, 7.733, 23.049], [4.106, 4.576, 19.71], [10.245, 4.234, 23.046], [10.152, 9.538, 19.055], [2.229, 2.484, 24.804], [6.557, 7.744, 19.29], [8.776, 4.232, 24.439], [6.113, 2.483, 23.34], [7.869, 4.385, 20.824], [9.922, 5.983, 24.862], [7.887, 7.644, 20.837], [3.569, 9.711, 20.419], [4.995, 4.232, 23.048], [2.271, 0.731, 22.848], [2.709, 4.233, 16.512], [0.86, 5.984, 23.336], [2.229, 9.487, 24.809], [3.523, 4.231, 24.436], [7.48, 2.486, 24.818], [7.523, 4.229, 22.855], [1.603, 9.252, 14.751], [2.433, 4.067, 20.695], [8.4, 0.11, 15.955], [7.523, 0.739, 22.855], [0.948, 0.745, 19.178], [7.522, 7.733, 22.854], [4.67, 9.483, 24.86], [3.523, 0.732, 24.434], [6.37, 2.475, 21.187], [6.11, 5.982, 23.338], [8.873, 6.011, 21.36], [3.524, 7.732, 24.438], [7.48, 9.487, 24.809], [6.368, 9.493, 21.182], [2.273, 4.235, 22.85], [1.099, 9.487, 21.237], [8.774, 7.733, 24.438], [9.924, 2.482, 24.859], [10.244, 0.733, 23.044], [9.256, 9.474, 17.268], [1.091, 2.46, 21.212], [4.671, 2.481, 24.862], [3.994, 7.348, 19.455], [8.914, 2.638, 20.782], [2.216, 0.7, 20.741], [7.48, 5.984, 24.811], [4.125, 9.124, 15.166], [9.186, 4.798, 19.133], [2.272, 7.733, 22.854], [0.86, 9.484, 23.334], [8.776, 0.733, 24.439], [7.6, 6.081, 17.608], [3.568, 2.18, 20.398], [8.964, 0.862, 19.095], [4.705, 3.891, 15.077], [4.692, 2.883, 17.39], [2.521, 9.948, 17.005], [8.225, 6.299, 15.32], [9.894, 2.984, 17.327], [8.868, 2.75, 16.209], [6.169, 7.58, 15.423], [0.198, 8.778, 14.199], [9.569, 9.727, 14.525], [8.995, 6.056, 18.277], [4.208, 4.082, 16.573], [7.685, 1.9, 16.763], [5.564, 8.9, 15.859], [9.186, 7.337, 19.124], [4.834, 5.378, 17.149], [5.305, 9.053, 17.349], [2.564, 7.475, 16.228], [2.683, 8.951, 15.946], [8.443, 4.043, 15.522], [1.807, 5.959, 17.805], [6.524, 10.022, 15.4], [10.324, 7.368, 14.568], [9.46, 1.725, 15.204]]}, "structure_after_r2SCAN": {"cell_angstrom": [10.5, 10.5, 30.0], "elements": "Si O O O O O O O O O Si O Si O O Si Si Si O O O O Si O O O O O Si O O Si O O O Si Si O O O O O O O O Si O Si O O Si Si Si O Si Si Si Si O O Si O O Si O O O Si O O Si O O O Hf Hf Hf O O Hf Hf O O O O Hf O O O Hf O O Hf O O O Hf O O Hf Hf Hf O Hf O O O O Hf O Hf O O O Hf Hf O O O O Hf O Hf O Hf O O O O Hf O O O O O O O Hf O O O O Hf Hf O O O O O O La O P O P O P P O P O O O O P O La O O O", "tags": "10111111100010110000100100100100111111000100100010111111100011001100011121121111111122221112121212122121122122222111212221212212122211211121122211111111111111111111111111", "positions_angstrom": [[6.751, 4.378, 11.628], [1.604, 3.578, 8.547], [8.762, 1.614, 9.734], [0.518, 2.957, 10.803], [7.715, 5.634, 12.001], [8.159, 9.595, 9.628], [7.286, 0.422, 11.686], [6.015, 4.648, 10.184], [5.632, 9.254, 10.422], [5.848, 6.997, 8.91], [1.526, 3.075, 7.014], [8.261, 9.441, 5.283], [8.346, 1.615, 11.327], [1.726, 1.472, 6.949], [9.948, 6.81, 11.787], [0.654, 7.871, 11.702], [8.939, 3.014, 5.929], [4.393, 4.19, 6.956], [9.164, 0.213, 7.406], [5.529, 4.785, 5.898], [4.339, 0.939, 10.538], [5.599, 0.946, 6.112], [9.341, 0.075, 5.789], [0.355, 9.066, 12.775], [7.541, 5.536, 7.468], [2.897, 3.779, 6.351], [4.156, 2.405, 12.827], [0.413, 10.182, 5.527], [8.28, 0.438, 8.727], [2.075, 7.264, 12.142], [4.138, 5.215, 8.189], [7.196, 8.347, 5.915], [1.667, 5.315, 10.54], [7.665, 8.21, 11.743], [0.81, 0.464, 9.841], [0.624, 1.385, 11.189], [1.467, 9.542, 9.398], [5.698, 4.465, 12.842], [1.435, 9.415, 7.767], [3.192, 10.084, 5.878], [8.231, 4.339, 5.226], [9.756, 1.186, 12.025], [5.116, 2.912, 7.652], [6.744, 0.899, 8.442], [8.393, 6.704, 9.65], [7.1, 5.345, 5.908], [7.702, 2.66, 6.953], [7.386, 6.855, 8.411], [2.969, 9.325, 9.966], [7.171, 6.848, 5.228], [1.702, 3.775, 10.105], [4.991, 5.737, 9.487], [3.429, 1.857, 11.5], [7.628, 3.027, 11.637], [4.401, 10.036, 9.73], [8.443, 6.862, 11.252], [7.149, 9.505, 10.909], [1.708, 10.411, 6.51], [7.702, 8.119, 7.445], [9.097, 1.572, 5.138], [4.262, 3.938, 13.354], [3.131, 4.921, 12.744], [4.488, 10.1, 8.108], [6.295, 1.896, 7.25], [0.619, 8.403, 10.172], [2.033, 1.163, 11.972], [5.653, 8.899, 5.933], [4.717, 10.113, 6.498], [10.487, 3.394, 6.44], [3.124, 3.156, 10.568], [2.77, 5.942, 11.557], [4.059, 6.314, 10.658], [3.341, 6.116, 24.445], [0.502, 6.132, 20.533], [4.246, 6.081, 18.797], [4.78, 9.619, 22.918], [9.056, 2.619, 18.912], [4.781, 0.886, 18.829], [0.019, 8.269, 18.541], [6.382, 0.883, 20.225], [1.091, 8.048, 20.165], [0.117, 4.048, 18.651], [9.045, 6.196, 16.885], [4.996, 6.082, 20.754], [0.9, 6.118, 24.394], [-0.47, 2.618, 22.913], [8.592, 9.618, 24.444], [3.665, 0.869, 22.627], [5.343, 4.309, 18.824], [3.978, 2.798, 19.058], [7.596, 9.573, 20.284], [8.914, 7.868, 22.63], [3.97, 9.438, 18.814], [3.666, 7.867, 22.631], [2.809, 4.709, 19.341], [8.916, 4.369, 22.629], [8.959, 9.671, 18.743], [0.9, 2.618, 24.386], [5.256, 7.847, 18.886], [7.446, 4.366, 24.022], [4.783, 2.618, 22.923], [6.615, 4.499, 20.436], [8.592, 6.117, 24.444], [6.583, 7.805, 20.428], [2.328, 9.832, 20.004], [3.666, 4.367, 22.63], [0.941, 0.866, 22.431], [1.808, 4.388, 15.784], [-0.469, 6.119, 22.918], [0.9, 9.622, 24.391], [2.193, 4.366, 24.019], [6.151, 2.621, 24.4], [6.194, 4.363, 22.438], [0.907, 9.638, 15.096], [1.137, 4.195, 20.306], [7.62, 0.258, 15.436], [6.193, 0.873, 22.438], [-0.244, 0.872, 18.741], [6.192, 7.868, 22.437], [3.341, 9.617, 24.442], [2.194, 0.866, 24.016], [5.091, 2.608, 20.794], [4.78, 6.117, 22.92], [7.554, 6.159, 20.966], [2.195, 7.866, 24.02], [6.15, 9.621, 24.391], [5.051, 9.63, 20.704], [0.943, 4.369, 22.432], [-0.209, 9.619, 20.778], [7.445, 7.867, 24.021], [8.594, 2.616, 24.442], [8.914, 0.867, 22.626], [8.289, 9.635, 16.839], [-0.214, 2.585, 20.777], [3.341, 2.615, 24.445], [2.692, 7.47, 18.965], [7.63, 2.748, 20.386], [0.994, 0.815, 20.334], [6.151, 6.119, 24.393], [3.421, 9.323, 14.869], [7.993, 4.892, 18.787], [0.943, 7.867, 22.436], [-0.47, 9.618, 22.917], [7.446, 0.867, 24.021], [6.622, 6.189, 17.095], [2.3, 2.328, 20.068], [7.736, 0.98, 18.7], [4.2, 4.017, 14.95], [3.481, 2.988, 17.06], [2.409, 9.898, 17.144], [7.509, 6.472, 14.963], [8.845, 3.094, 16.924], [7.99, 2.895, 15.678], [5.4, 7.661, 14.846], [-0.256, 8.979, 14.229], [9.042, 9.878, 14.194], [7.909, 6.166, 17.934], [3.239, 4.209, 16.182], [6.749, 2.037, 16.064], [4.952, 9.019, 15.348], [7.97, 7.466, 18.772], [3.689, 5.51, 16.873], [4.943, 9.233, 16.836], [1.992, 7.626, 16.046], [2.196, 9.089, 15.908], [7.676, 4.21, 14.98], [0.865, 6.012, 17.353], [5.866, 10.072, 14.668], [9.887, 7.575, 14.607], [8.707, 1.899, 14.73]]}, "run_times": ["melt and quench of 2 cells with the learned potential PET-MAD, 64 runs (170 atoms): 2,454 to 5,757 s each on 4 vCPUs (AMD EPYC, Intel Xeon).", "r²SCAN relaxation, 128 runs (170 atoms): 108 to 1,222 s each on 16 vCPUs (AMD EPYC, Intel Xeon).", "HSE06 single point, 4 runs (170 atoms): 408 to 921 s each on 16 vCPUs (AMD EPYC, Intel Xeon)."]}